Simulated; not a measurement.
{"formula": "Li2CeP2", "space_group": "P-3m1", "property": "surface energy and band edges", "of": {"face": "(1 0 -1 1)", "termination": "Li, with P at 0.59 Å beneath it as cut"}, "method": {"name": "r²SCAN on a slab, with HSE06 for the band edges that are marked so", "program": "dft", "known_error": "In our tests on ten faces, ionisation energies were on average 0.4 eV off in HSE06 and 0.8 in r²SCAN, and up to 1.1 and 1.7 too low (MgO), and seven faces' affinities 0.3 and 0.4 eV off on average, and up to 0.9 and 1.2; the surface energy is untested."}, "notes": ["The cut breaks 6.4 Ce–P (2.85 Å) and 6.4 Li–P (2.59 Å) bonds per nm², for the two new faces together.", "The slab is bare and stoichiometric. A learned potential (PET-OMat) chose its cut and starting positions, from which r²SCAN relaxed it, with its middle held. A reconstruction may have been missed.", "The remaining notes are on the crystal's structure and ground state.", "r²SCAN leaves the 4f electron of trivalent Ce at the Fermi level, which can make an insulator a metal. A partly filled 4f shell has several states in r²SCAN, and a calculation can end in one that is up to 0.1 eV per atom above the lowest."], "caution": "The crystal's structure or ground state is in some doubt; see the notes after the results.", "structure": {"cell": {"a": 4.152, "c": 6.656}, "sites": [["Li", "2d", "1/3", "2/3", 0.3787], ["Ce", "1a", 0, 0, 0], ["P", "2d", "1/3", "2/3", 0.7687]], "relaxed_in": "r²SCAN", "starting_structure": "a calculated one from the Materials Project", "slab": {"atoms": 35, "thickness_A": 22.1, "surface_cell": {"a": 4.15, "b": 7.84, "gamma": 74.7}}}, "values": {"surface_energy_J_per_m2": 0.64, "ionisation_energy_eV": 4.46, "electron_affinity_eV": 3.54, "ionisation_energy_hse06_eV": 4.63, "electron_affinity_hse06_eV": 3.15, "gap_at_face_eV": 0.92, "tensile_surface_stress_averaged_over_directions_N_per_m": 0.9, "outer_atoms_move_out_from_slab_middle_A": {"Li": -0.16}}, "ground_state": {"method": "r²SCAN", "program": "dft", "energy_above_hull_meV_per_atom": 10, "magnetic_order": "none"}, "notes_on_the_results": {"notes": ["The remaining notes are on the crystal's structure and ground state.", "At its size, the gap in r²SCAN is typically 20 to 40% too narrow, by our tests, and can be under half the real one.", "Its Ce comes out tetravalent, with no moment, which is doubtful in a compound without N, O, F or Cl: in our tests Ce was trivalent in all 30 such compounds that had a gap and a measured structure, though most of their formulas ask for that. So the real crystal, if it exists, may have moments on Ce, and then a narrower gap or none, whatever the method's usual error."]}, "run_times": {"this_property": ["The learned potential PET-OMat, first guess at the structure, which DFT may not use (5 atoms): 9 s on 4 vCPUs (Intel Xeon).", "The learned potential PET-OMat, screening and relaxations of candidate slabs, 3 runs (at most 128 atoms): from 27 s (1 face) to 2.2 min (12 faces) on 16 vCPUs (AMD EPYC), summing to 3.1 min.", "r²SCAN relaxation in a fixed cell (10 atoms, 36 k-points, cell with vacuum, 3 steps): 6 s on 4 vCPUs (Intel Xeon 6975P-C).", "r²SCAN relaxation in a fixed cell, 5 runs (cell with vacuum): from 10 s (15 atoms, 36 k-points, 2 steps) to 42 s (30 atoms, 18 k-points, 4 steps) on 16 vCPUs (Intel Xeon), summing to 2.0 min.", "r²SCAN single point, 8 runs: from 8 s (10 atoms, 49 k-points, cell with vacuum) to 39 s (30 atoms, 8 k-points, cell with vacuum) on 4 vCPUs (Intel Xeon), summing to 2.6 min.", "r²SCAN single point, 4 runs (cell with vacuum): from 15 s (25 atoms, 28 k-points) to 30 s (35 atoms, 28 k-points) on 16 vCPUs (Intel Xeon), summing to 93 s.", "r²SCAN single point with band energies, 3 runs: from 6 s (5 atoms, 196 k-points, bands at 1 k-point) to 29 s (15 atoms, 49 k-points, bands at 16 k-points, cell with vacuum) on 4 vCPUs (Intel Xeon), summing to 42 s.", "r²SCAN single point with band energies, 2 runs (cell with vacuum): 41 s (45 atoms, 21 k-points, bands at 21 k-points) and 54 s (35 atoms, 28 k-points, bands at 32 k-points) on 16 vCPUs (Intel Xeon).", "HSE06 single point with band energies (5 atoms, 196 k-points, bands at 5 k-points): 61 s on 16 vCPUs (Intel Xeon).", "HSE06 single point, 3 runs (cell with vacuum): from 29 s (10 atoms, 16 k-points) to 19 min (30 atoms, 8 k-points) on 16 vCPUs (Intel Xeon), summing to 34 min.", "Together these used 12 vCPU-hours.", "These runs were for 3 cuts of its faces together."]}}